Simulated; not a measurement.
{"reaction": "ZnH(CF3) → Zn(CF3) + H", "what": "Loss of H from hydrido(trifluoromethyl)zinc as a radical, in the gas", "ligands": {"CF3": "trifluoromethyl"}, "about": "Each species is calculated as one uncharged molecule in vacuum, in its lowest form found, whatever its form in a real solid, liquid or vapour. Molecules are chosen to fill series, and some have never been made.", "series": ["Loss of X from Zn(CF3)X as a radical, in the gas", "Loss of H from ZnHZ as a radical, in the gas"], "method": {"program": "The DFT code, in Gaussian basis sets, with all electrons and scalar relativity (X2C).", "structures": "Shapes, conformers and spins were searched with the learned potential OrbMol-v2. The lowest few of each spin were then relaxed in PBE0-D3(BJ), which also gave the harmonic vibrations. That used x2c-TZVPPall on C and H, and the energies' basis on other atoms.", "energies": "Single points on those structures, each with a search for lower electronic states, in x2c-TZVPPall (quadruple zeta from K on) with added diffuse functions, and with no counterpoise correction. Open shells are unrestricted, and so is a singlet where that lowers it. Each species has the spin that is lowest in ωB97M-V, which is the main method. ωB97M(2) is a double hybrid.", "CCSD(T)": "On restricted Hartree–Fock orbitals, in x2c-TZVPPall, plus MP2's change on going to x2c-QZVPPall with added diffuse functions. Hf to Hg instead have cc-pwCVTZ-PP and cc-pwCVQZ-PP, with core potentials. The valence is correlated, with any shells just under it, and the rest is frozen. It isn't extrapolated to a complete basis.", "thermal_terms": "An ideal gas at 1 bar, of rigid rotors with PBE0-D3(BJ)'s unscaled harmonic vibrations. The entropy of modes under about 100 cm⁻¹ is damped by Grimme's formula. Only one conformer counts, so entropies and free energies of floppy molecules are rough. All the methods share these terms, and the spin–orbit shift.", "charges_and_bond_orders": "Intrinsic charges and spin populations come from the DFT code's own form of intrinsic atomic orbitals, and bond orders are Wiberg–Mayer indices in similar orbitals.", "spin_orbit_coupling": "Only degenerate radicals' first-order lowering is counted, from their PBE0 orbitals, or for a free atom from the DFT code's built-in PBE atom."}, "check_against_measurements": "On 36 measured main-group bond enthalpies (nearly all to H, halogens or alkyls, and none of them to Ga or In), ωB97M-V is off by a mean of 10 kJ/mol (3.1%), and passes the marks that were set beforehand. Its changes between like molecules are 18% off, and 40 of the 40 clear ones have the right sign. The other methods' mean errors are PBE0-D3(BJ) 4.7% on 39, r²SCAN-D4 5.4% on 39, ωB97M(2) 3.3%, CCSD(T) 3.3% on 38. Cases that the two ωB97M functionals were probably fitted to don't count for those.", "check_of_the_search": "Of 139 random reactions that were searched again, with 2.5 times the effort and other random starts, 0 of 263 species and 2 of 32 saddles came out over 4 kJ/mol lower. The largest fall in a barrier was 41 kJ/mol (13%). The reaction enthalpies moved by a mean of 0.1 kJ/mol (0.04%). That leaves out 1 whose repeat hadn't ended.", "products_less_reactants": {"enthalpy_at_298_K_kJ_per_mol": {"ωB97M-V": 332.9, "PBE0-D3(BJ)": 313.1, "r²SCAN-D4": 320.2, "ωB97M(2)": 333.7, "CCSD(T)": 339.6}, "agreement": "The 5 values agree on its sign. They span 26 kJ/mol, or 8% of ωB97M-V's.", "its_parts_kJ_per_mol": {"ωB97M-V electronic energy": 346.2, "spin–orbit shift": 0.0, "PBE0-D3(BJ) zero-point energy": -18.6, "heating to 298 K": 5.3}, "PBE0-D3(BJ)_entropy_at_298_K_J_per_mol_K": 117, "ωB97M-V_Gibbs_energy_at_1_bar_kJ_per_mol": {"298 K": 298, "500 K": 274, "700 K": 249}, "D3(BJ)_dispersion's_part_of_PBE0's_value_kJ_per_mol": 0.8}, "the_broken_bond_in_PBE0-D3(BJ)": {"ligand": "H", "distances_Å": {"Zn–H": 1.513}, "bond_order": 0.58, "relaxed_force_constant_N_per_m": 233, "ligand's_intrinsic_charge_e": -0.48, "ligand's_Bader_charge_e": -0.32, "electronic_energy_to_part_the_unrelaxed_fragments_kJ_per_mol": 330, "their_relaxation_afterwards_kJ_per_mol": {"the rest": -5, "the ligand": 0}}, "ceilings_on_the_rate": {"method": "A rough ceiling, as no path was searched: the equilibrium constant, times the rate at which the two products would rejoin if every collision of hard spheres 5 Å across did so, and at most kT/h. A barrier to rejoining, a change of spin or the need to line up makes the real rate lower, perhaps by powers of ten. It's the forward rate alone, in the high-pressure limit, so a small molecule at a reactor's pressure can be far slower, and a surface far faster. The rates aren't checked against measurements, and an error of 10 kJ/mol changes one 8-fold at 300 °C. The methods share their entropies, whose error can be tenfold too, and isn't in the spread.", "200 °C": {"log10_of_the_rate_per_s": {"ωB97M-V": -20.0, "PBE0-D3(BJ)": -17.8, "r²SCAN-D4": -18.6, "ωB97M(2)": -20.1, "CCSD(T)": -20.8}, "spread_across_methods_in_powers_of_ten": 2.9, "in_ωB97M-V": {"set_by": "the products' parting", "ΔH_kJ_per_mol": 334, "log10_of_the_prefactor_of_exp(−ΔH/RT)_per_s": 16.9}}, "300 °C": {"log10_of_the_rate_per_s": {"ωB97M-V": -13.6, "PBE0-D3(BJ)": -11.8, "r²SCAN-D4": -12.5, "ωB97M(2)": -13.7, "CCSD(T)": -14.2}, "spread_across_methods_in_powers_of_ten": 2.4, "in_ωB97M-V": {"set_by": "the products' parting", "ΔH_kJ_per_mol": 335, "log10_of_the_prefactor_of_exp(−ΔH/RT)_per_s": 16.9}}, "400 °C": {"log10_of_the_rate_per_s": {"ωB97M-V": -9.1, "PBE0-D3(BJ)": -7.6, "r²SCAN-D4": -8.1, "ωB97M(2)": -9.2, "CCSD(T)": -9.6}, "spread_across_methods_in_powers_of_ten": 2.1, "in_ωB97M-V": {"set_by": "the products' parting", "ΔH_kJ_per_mol": 335, "log10_of_the_prefactor_of_exp(−ΔH/RT)_per_s": 16.9}}}, "species": [{"species": "ZnH(CF3)", "name": "hydrido(trifluoromethyl)zinc", "formula": "CHF3Zn", "spin": "singlet", "starts_relaxed": {"by the learned potential": 24, "by DFT, until clearly higher": 3}, "in_PBE0-D3(BJ)": {"bonds_to_the_centre": [{"ligand": "H", "count": 1, "distances_Å": {"Zn–H": 1.513}, "bond_order": 0.58, "relaxed_force_constant_N_per_m": 233, "ligand's_intrinsic_charge_e": -0.48}, {"ligand": "CF3", "count": 1, "distances_Å": {"Zn–C": 1.983}, "bond_order": 0.43, "relaxed_force_constant_N_per_m": 205, "ligand's_intrinsic_charge_e": -0.61}], "angles_degrees": {"C–Zn–H": [180]}, "centre's_charge_e": {"intrinsic": 1.09, "Bader": 0.83}, "dipole_moment_D": 2.23, "highest_filled_level_eV": -8.47, "orbital_gap_eV": 7.35, "zero_point_energy_kJ_per_mol": 51.9, "entropy_at_298_K_J_per_mol_K": 314, "strongest_harmonic_infrared_bands_[cm⁻¹,km/mol]": [[465, 119], [527, 45], [1078, 454], [1181, 219], [1998, 125]], "atoms_Å": "Zn 0.000 0.000 0.000; H -1.403 -0.102 0.559; F 2.752 -0.526 0.022; C 1.839 0.129 -0.732; F 1.943 -0.393 -1.977; F 2.282 1.404 -0.826"}}, {"species": "Zn(CF3)", "name": "(trifluoromethyl)zinc", "formula": "CF3Zn", "spin": "doublet", "⟨S²⟩_in_ωB97M-V": 0.757, "starts_relaxed": {"by the learned potential": 16, "by DFT, until clearly higher": 3}, "in_PBE0-D3(BJ)": {"bonds_to_the_centre": [{"ligand": "CF3", "count": 1, "distances_Å": {"Zn–C": 2.087}, "bond_order": 0.51, "relaxed_force_constant_N_per_m": 108, "ligand's_intrinsic_charge_e": -0.58}], "centre's_charge_e": {"intrinsic": 0.58, "Bader": 0.42}, "centre's_intrinsic_spin_population": 0.57, "dipole_moment_D": 2.37, "highest_filled_level_eV": -6.16, "orbital_gap_eV": 3.06, "zero_point_energy_kJ_per_mol": 33.3, "entropy_at_298_K_J_per_mol_K": 316, "strongest_harmonic_infrared_bands_[cm⁻¹,km/mol]": [[232, 8], [509, 1], [707, 20], [1072, 419], [1109, 515]], "atoms_Å": "Zn 0.000 0.000 0.000; F -0.823 0.370 -2.731; C -0.323 1.120 -1.732; F -1.194 2.126 -1.527; F 0.812 1.676 -2.193"}}, {"species": "H", "name": "hydrogen atom", "formula": "H", "smiles": "[H]", "spin": "doublet", "⟨S²⟩_in_ωB97M-V": 0.75}], "run_times": ["search over shapes, conformers and spins, with the learned potential OrbMol-v2, 2 runs (5 to 6 atoms): 19 to 23 s each on 4 vCPUs (AMD EPYC, Intel Xeon).", "PBE0-D3(BJ) relaxations and vibrations, in the DFT code, 3 runs (1 to 6 atoms): 4 to 193 s each on 4 vCPUs (AMD EPYC, Intel Xeon).", "single points in four functionals, with PBE0's charges and bond orders, in the DFT code, 3 runs (1 to 6 atoms): 7 to 69 s each on 4 vCPUs (AMD EPYC, Intel Xeon).", "CCSD(T) in a triple-zeta basis, and MP2 in a quadruple-zeta one, in the DFT code, 2 runs (5 to 6 atoms): 46 to 159 s each on 8 vCPUs (AMD EPYC).", "CCSD(T) in a triple-zeta basis, and MP2 in a quadruple-zeta one, in the DFT code (1 atoms): 2 s on 4 vCPUs (AMD EPYC).", "PBE0-D3(BJ) single points of the two unrelaxed fragments, in the DFT code (5 atoms): 4 s on 4 vCPUs (Intel Xeon)."]}